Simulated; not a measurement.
{"step": "COH* → OH* + C*", "face": "Ti₅Si₃(0001)", "about": "Part of a network of reactions for the thermal atomic layer deposition of Ti5Si3 on itself. The slab was cut from the crystal at rev-vdW-DF2's lattice (a = 7.444, c = 5.105 Å), and is 7.7 Å thick, with its lowest 53% of atoms held and Si and Ti outermost. In rev-vdW-DF2 it had the lowest surface energy of 13 endings of 3 low-index faces that aren't polar, each in its smallest cell, at chemical potentials midway between those of the film's equilibria with its two neighbouring solids. It's a magnet in rev-vdW-DF2, with up to 0.3 μB on an atom, and the learned potentials that proposed its structures take no spin. In rev-vdW-DF2's tests of this slab with Cl, CO and an adatom, a finer k-mesh than the energies' moved an energy of adsorption by up to 0.005 eV (0.2%), and more held layers by 0.08 eV (3.8%), where the percentages are of those energies' mean size. The moments lie in the slab's held underside, and the calculated crystal has none. They vary by a few μB a cell with the method and the k-mesh, at little cost in energy. r²SCAN+rVV10 would make the clean slab a stronger magnet, and 10 meV an atom lower than without spin, but that state isn't used.", "method": "Plane-wave PAW DFT in our DFT code. rev-vdW-DF2 made the structures and vibrations, from starts that learned potentials proposed, and r²SCAN+rVV10, optB88-vdW and RPBE are single points on those structures. optB88-vdW is close kin to rev-vdW-DF2, so their agreement shows little, and RPBE has no dispersion, so it binds large fragments too weakly. A star marks what is adsorbed. Each fragment is alone in its cell on a clean face, where a film that grows is crowded and rough. Energies are electronic, with no zero-point energy unless they say so. The slab is Ti54Si36, with its lowest 48 atoms held, in a cell of 1.44 nm² by 25 Å, with a dipole correction. Its k-mesh is 2×2 shifted for structures and 3×3 shifted for energies, which are extrapolated from a Gaussian smearing of 0.2 eV. Each energy had a search for lower electronic states. rev-vdW-DF2's also tested for a magnet, and the other methods have spin only where it found one. Wavenumbers are with the slab held still, so by the reduced mass the stretch of a bond to one of its atoms is too low, by up to about half where that atom is much the lighter. Reactants and products are each at their lowest found, and apart, from runs that aren't among those timed here. Atoms count as bonded within 1.22 times the sum of their covalent radii plus 0.1 Å, and hollows of different stacking aren't told apart.", "search": "The learned potential PET-MAD began 18 scans and 40 guesses with the bonds half made, and refined the lowest, which it also tried at 24 other places. Another learned potential climbed from 32 copies of the lowest tops. DFT tried 1 of the lowest paths, and a lower one may exist. Moves between sites and conformers are taken to be faster than the step. One calculator jumped between all these structures, which is the likely cause of any warning on its trajectory's energy.", "known_errors": ["Against 15 barriers of small molecules on Ru, Rh, Ir and NiAl, derived from measurements (three are those of functionals that match molecular beams, one of them RPBE), the mean absolute error was 0.41 eV (46% of the mean size) in rev-vdW-DF2, 0.50 (55%) in r²SCAN+rVV10, 0.35 (39%) in optB88-vdW and 0.16 (18%) in RPBE. On average rev-vdW-DF2 put the 7 from the gas 0.56 eV (77%) too low, the 5 splittings on the surface 0.29 eV (31%) too low and the 3 recombinations 0.28 eV (22%) too high. In rev-vdW-DF2, 29 differences between them of over 0.2 eV (0.87 on average) were 58% off, and 86% had the right sign. So rev-vdW-DF2 missed our pass mark (0.2 eV and 25%, with differences under 50% off and 85% right in sign). RPBE met it. Trends between faces are barely tested. No measured case had a halogen, a precursor or a large ligand, or was on Mo or a silicide.", "A random 162 steps were searched again on PET-MAD alone, about three times as hard and from another seed. In rev-vdW-DF2 its top was over 0.1 eV lower (about 14% of a typical barrier) in 24, and that much higher in 11. Only 10 of the lower ones were converged saddles that lead to the products, and those were at most 0.5 eV lower.", "As a test of the program alone, VASP made r²SCAN+rVV10 single points on the same structures for 1099 steps of smaller fragments without spin. Its barriers differed from our DFT code's by a mean 0.004 eV (0.6% of their mean size), and by at most 0.03."], "outcome": "The top is a saddle that was converged on DFT's forces, with a negative curvature along its mode. DFT relaxations from its two sides gave the structures before and after it. Those could stop at 0.05 eV/Å, so either may be a shelf and no true minimum.", "top_above_the_reactants_eV": {"rev-vdW-DF2": 0.47, "r²SCAN+rVV10": 0.5, "optB88-vdW": 0.44, "RPBE": 0.48, "range": "0.06 eV, 13% of their mean size (0.06 eV without RPBE)"}, "reaction_energy_eV": {"rev-vdW-DF2": -4.66, "r²SCAN+rVV10": -4.85, "optB88-vdW": -4.67, "RPBE": -4.21, "range": "0.64 eV, 14% of their mean size (0.19 eV without RPBE)", "signs": "agree"}, "rates": {"about": "By transition-state theory, at kT/h over the highest in free energy of the top and the two sides, with no tunnelling, diffusion or count of equivalent paths. Where two fragments meet, a constant is per site, and is to be multiplied by both coverages. The adsorbate's atoms vibrate harmonically on a rigid slab, with imaginary modes and those under 50 cm⁻¹ raised to that, which understates the entropy of what is loosely bound.", "°C": [200, 300, 400], "forward": {"rev-vdW-DF2_zero_point_change_to_the_top_eV": -0.07, "rev-vdW-DF2_prefactor_over_the_top_at_300_°C_per_s": "7.5e+12", "log10_rate_constant_per_s": {"rev-vdW-DF2": [8.5, 9.3, 9.9], "r²SCAN+rVV10": [8.2, 9.0, 9.7], "optB88-vdW": [8.8, 9.6, 10.1], "RPBE": [8.4, 9.2, 9.8], "range": [0.6, 0.6, 0.4], "range_without_RPBE": [0.6, 0.6, 0.4]}}, "backward": {"rev-vdW-DF2_zero_point_change_to_the_top_eV": -0.05, "rev-vdW-DF2_prefactor_over_the_top_at_300_°C_per_s": "1.8e+13", "log10_rate_constant_per_s": {"rev-vdW-DF2": [-41.0, -31.5, -24.8], "r²SCAN+rVV10": [-43.3, -33.4, -26.4], "optB88-vdW": [-40.8, -31.3, -24.6], "RPBE": [-36.2, -27.5, -21.4], "range": [7.1, 5.9, 5.0], "range_without_RPBE": [2.5, 2.1, 1.8]}}}, "in_rev-vdW-DF2": {"apart": {"COH*": "C to 3 Ti; O to 1 Ti", "C*": "C to 6 Ti", "OH*": "O to 3 Ti"}, "along_the_path": {"before": {"eV_against_the_top_on_the_structures_mesh": -0.48, "parting_C1–O2_Å": 1.42, "bonded": "C to 3 Ti; O to 1 Ti"}, "top": {"eV_against_the_top_on_the_structures_mesh": 0.0, "parting_C1–O2_Å": 1.91, "bonded": "C to 3 Ti; O to 1 Ti"}, "after": {"eV_against_the_top_on_the_structures_mesh": -1.19, "parting_C1–O2_Å": 2.95, "bonded": "C to 3 Ti; O to 1 Ti"}}, "at_the_top": {"bonds_to_the_slab_Å": {"C1–Ti(s)": [1.98, 1.98, 2.12], "O2–Ti(s)": [1.95]}, "own_bonds_Å": {"O2–H3": 0.98}, "bader_charge_e": "not given, as its basins were doubtful", "work_function_eV": {"clean": 4.54, "with_it": 4.62}, "d_band_centre_of_the_bonded_atoms_when_clean_eV": 0.95, "moment_of_the_cell_μB": {"clean": 2.07, "with_it": 0.56}, "largest_move_of_a_slab_atom_Å": 0.26, "wavenumbers_cm-1": "421i 150 269 374 454 467 518 694 3645", "structure_Å": "C1 0.00 0.00 0.88; O2 0.02 -1.58 1.95; H3 -0.84 -1.52 2.41; Ti(s) 0.01 -1.94 0.03; Ti(s) -1.55 0.72 -0.13; Ti(s) 1.55 0.72 -0.12"}}, "doubts": ["Some of these results are doubtful; see the notes after them."], "notes_on_the_results": {"doubts": ["COH* has no spin in r²SCAN+rVV10, which would make the slab a stronger magnet. Its energy includes rev-vdW-DF2's change with spin less the clean slab's, of -0.01 eV.", "COH* had the program's warning on its electronic state: unconfirmed state.", "C* has no spin in r²SCAN+rVV10, which would make the slab a stronger magnet. Its energy includes rev-vdW-DF2's change with spin less the clean slab's, of 0.00 eV.", "C* had the program's warning on its electronic state: unconfirmed state.", "C* has an atom of C sunk below the slab's outer ones, and lies 2.29 eV in rev-vdW-DF2 under its lowest pose without that. Sites under a face weren't sought, so another face's or fragment's may have been missed.", "OH* has no spin in r²SCAN+rVV10, which would make the slab a stronger magnet. Its energy includes rev-vdW-DF2's change with spin less the clean slab's, of -0.04 eV.", "OH* had the program's warning on its electronic state: unconfirmed state.", "The top has no spin in r²SCAN+rVV10, which would make the slab a stronger magnet. Its energy includes rev-vdW-DF2's change with spin less the clean slab's, of -0.01 eV.", "The top had the program's warning on its electronic state: unconfirmed state."]}, "run_times": ["a search for a fragment's poses with the learned potential PET-MAD (93 atoms): 284 s on 16 vCPUs (AMD EPYC).", "a search for a step's saddles with the learned potential PET-MAD (93 atoms): 1,450 s on 16 vCPUs (AMD EPYC).", "rev-vdW-DF2 search for a saddle and its ends in our DFT code, with the learned potential PET-MAD choosing the steps (93 atoms): 1,751 s on 16 vCPUs (AMD EPYC).", "rev-vdW-DF2 relaxation of a slab in our DFT code (90 atoms): 360 s on 16 vCPUs (AMD EPYC).", "rev-vdW-DF2 single point on a slab in our DFT code, with a search for lower electronic states, 5 runs (90 to 93 atoms): 38 to 9,352 s each on 16 vCPUs (AMD EPYC, Intel Xeon).", "r²SCAN+rVV10 single point on a slab in our DFT code, with a search for lower electronic states, 2 runs (90 to 93 atoms): 334 to 407 s each on 16 vCPUs (Intel Xeon).", "optB88-vdW single point on a slab in our DFT code, with a search for lower electronic states, 2 runs (90 to 93 atoms): 889 to 1,663 s each on 16 vCPUs (AMD EPYC).", "RPBE single point on a slab in our DFT code, with a search for lower electronic states, 2 runs (90 to 93 atoms): 1,175 to 1,614 s each on 16 vCPUs (AMD EPYC).", "searches for saddles and their ends with a learned potential, and not DFT (93 atoms): 31 s on one shared H100.", "rev-vdW-DF2 force constants of an adsorbate by finite differences in our DFT code (93 atoms): 1,157 s on 16 vCPUs (AMD EPYC)."]}